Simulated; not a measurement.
{"formula": "Co3Te8", "space_group": "R-3", "property": "band gap", "method": {"name": "HSE06, without phonons or spin–orbit coupling", "program": "dft", "known_error": "In our tests HSE06 and r²SCAN disagreed on which magnets are half-metals, as on Co₂MnSi and Co₂FeSi, and we have no test of one spin's gap against measurement."}, "notes": ["HSE06 exaggerates a metal's splitting of the spins, and can make a half-metal of one that really has no such gap, or no moments.", "The calculation keeps the crystal's symmetry, so it could miss a gap that needs orbitals or charges to order, or atoms to pair.", "The remaining notes are on the crystal's structure and ground state.", "r²SCAN can give a metal moments that are too large, or that the real one lacks, and can choose the wrong order."], "caution": "The crystal's structure or ground state is in some doubt; see the notes after the results.", "values": {"band_gap_eV": 0.0, "gap_of_one_spin_eV": 0.47, "sizes_of_the_largest_moments_within_atomic_spheres_μB": {"Co": 1.02, "Te": 0.14}}, "structure": {"cell": {"a": 9.087, "c": 10.841}, "sites": [["Co", "9d", 0.5, 0, 0.5], ["Te", "6c", 0, 0, 0.1329], ["Te", "18f", 0.0041, 0.2599, 0.6255]], "relaxed_in": "r²SCAN", "starting_structure": "a calculated one, made by putting other elements into a structure from the Materials Project or the Crystallography Open Database and relaxing it with the learned potential PET-OMat"}, "ground_state": {"method": "r²SCAN", "program": "dft", "energy_above_hull_meV_per_atom": 39, "band_gap_eV": 0.0, "band_gap_with_spin_orbit_eV": 0.0, "magnetic_order": "ferromagnetic", "kind_of_order_is_decided_in_this_method": false}, "notes_on_the_results": {"notes": ["The valence and conduction bands overlap, by at least 0.44 eV.", "It is a half-metal in HSE06: the minority spin has a gap of 0.47 eV, with the Fermi level about 0.3 eV above the gap's lower edge.", "In r²SCAN it isn't a half-metal.", "The remaining notes are on the crystal's structure and ground state.", "The magnetic order is undecided, since the lowest states are too close to rank with confidence."]}, "run_times": {"this_property": ["HSE06 single point with band energies, 2 runs (11 atoms, 54 k-points, bands at 8 k-points, spin-polarised): 68 to 88 s each on 16 vCPUs (AMD EPYC).", "PBEsol+U single point, 2 runs (11 atoms, 3×3×3 k-mesh, spin-polarised): 7 to 17 s each on 4 vCPUs (Intel Xeon).", "PBEsol+U search for the lowest filling of the orbitals (11 atoms, 3×3×3 k-mesh, spin-polarised, light settings): 14 s on 4 vCPUs (Intel Xeon 6975P-C).", "Together these used 44 vCPU-minutes."]}}